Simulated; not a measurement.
{"formula": "Pt2TiAl", "space_group": "I4/mmm", "property": "Bader charges", "method": {"name": "r²SCAN, with Bader's analysis of the density", "program": "our DFT code", "known_error": "In our tests on over 100 crystals, our DFT code's and VASP's mean charges of an element differed by 0.01 e in the median, and by about 0.3 e at most, in perchlorates, where our DFT code's match a calculation with all the electrons."}, "notes": ["A Bader charge is not an oxidation state: in a salt it's usually smaller, and in an alloy it also counts how the atoms share the space.", "Our own script averages the atoms' charges, and gives any maximum of the density on a bond between two like atoms of a non-metal or metalloid to those atoms.", "Electrons between the atoms, as in an electride, count as an atom's unless the density has a maximum there.", "The values leave out spin–orbit coupling."], "structure": {"cell": {"a": 4.648, "c": 5.6}, "sites": [["Pt", "4d", 0, 0.5, 0.25], ["Ti", "2a", 0, 0, 0], ["Al", "2b", 0, 0, 0.5]], "relaxed_in": "r²SCAN", "starting_structure": "a calculated one from the Alexandria database"}, "values": {"mean_charges_e": {"Pt": -1.72, "Ti": 1.58, "Al": 1.87}, "mean_basin_volumes_Å3": {"Pt": 22.5, "Ti": 9.1, "Al": 6.3}}, "ground_state": {"method": "r²SCAN", "program": "our DFT code", "energy_above_hull_meV_per_atom": 34, "magnetic_order": "none"}, "notes_on_the_results": {"notes": ["The remaining notes are on the crystal's structure and ground state.", "The crystal's relaxation began in space group Fmmm with 4 atoms in the primitive cell, and ended within 0.03 Å of the higher symmetry of space group I4/mmm.", "Another structure of this formula, one built by analogy with a form of TiPt₂Zn, in space group Pmmn, lies 30 meV per atom below the crystal."]}, "run_times": {"this_property": ["Our DFT code, r²SCAN single point with Bader charges (4 atoms, 3,456 k-points): 47 s on 4 vCPUs (Intel Xeon)."]}}